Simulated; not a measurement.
{"formula": "CuMnPdO4", "space_group": "Imma", "property": "magnetic ground state among collinear orders", "method": {"name": "r²SCAN+U (U = 1.7 eV on Mn)", "program": "dft", "known_error": "On oxides and halides with a U in our tests, it told rightly whether a magnet has a net moment or is an antiferromagnet in 158 of 184, missed measured ordered moments by 0.3 μB on average, and gave an order to 10 of 11 that really have none. Its competing phases and elements may have used any of our builds. Put on one zero, their energies agreed within 0.13 meV per atom in nine of ten, but about one magnetic run in fifty ended in another state."}, "notes": ["The moments are spins alone, and a site's is that within a sphere whose radius is about 0.4 of its atom's shortest bond.", "A label such as O2 counts that element's sites, in the structure's order.", "r²SCAN binds monovalent Cu in oxides too weakly against divalent Cu and the metal, by about 0.1 eV for each Cu atom in our test against measurement. So it makes Cu₂O unstable against CuO and Cu, though the real one is stable.", "In our tests on oxides, the gap in r²SCAN with a U missed measured ones by 0.5 eV on average, and was about as often too wide as too narrow."], "caution": "Some of these results are doubtful; see the notes after them.", "structure": {"cell": {"a": 5.798, "b": 6.017, "c": 8.805}, "sites": [["Cu", "4e", 0, 0.25, 0.6392], ["Mn", "4c", 0.25, 0.25, 0.25], ["Pd", "4a", 0, 0, 0], ["O", "8h", 0, 0.0299, 0.2323], ["O", "8i", 0.2368, 0.25, 0.9996]], "relaxed_in": "r²SCAN+U (U = 1.7 eV on Mn)", "starting_structure": "a calculated one from the Alexandria database"}, "values": {"magnetic_order": "antiferromagnetic", "kind_of_order_is_decided_in_this_method": true, "net_moment_μB_per_formula_unit": 0.0, "site_moments_μB": {"Mn": [3.47, -3.47], "O2": [0.05, -0.05]}, "list_of_orders": [{"order": "the ground state's order (spins opposed in all of the Mn–Mn pairs at 2.91 Å and all at 5.33 Å)", "energy_meV_per_magnetic_atom": -26}, {"order": "spins opposed in all of the Mn–Mn pairs at 2.91 Å and half at 5.33 Å", "energy_meV_per_magnetic_atom": -23}, {"order": "spins opposed in all of the Mn–Mn pairs at 2.91 Å and none at 5.33 Å", "energy_meV_per_magnetic_atom": -17.9}, {"order": "spins opposed in half of the Mn–Mn pairs at 2.91 Å and half at 5.33 Å", "energy_meV_per_magnetic_atom": -8.9}, {"order": "parallel spins", "energy_meV_per_magnetic_atom": 0}]}, "ground_state": {"method": "r²SCAN+U", "program": "dft", "energy_above_hull_meV_per_atom": 100}, "notes_on_the_results": {"notes": ["By their coarse meshes of k-points, the list's energies can be several meV off.", "Spins are opposed in all of the Mn–Mn pairs at 2.90 Å. The spins form alternating (101) layers, 2.4 Å apart.", "This is the lowest state found from 12 collinear starts. The list's distances and energies, per Mn, are from rougher runs with fewer k-points, on the structure relaxed from parallel spins. With the two compared states relaxed and with the full k-points, this state lies 27 meV per Mn below parallel spins. The list leaves out further states, from +2.2 up.", "The electrons with a U may settle in several states, and this is the lowest that a search found in this cell."]}}